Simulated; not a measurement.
{"series": "GaN with 2 Mg on cation sites and 2 X on cation sites, in a cell of 48 formula units, stress-free", "what_changes": "the element X", "about": "These values are gathered from the members' own records, and the series may have further members that aren't given here. A pair of members is compared in the methods that have both. The methods disagree on it if two put it in opposite orders, each by more than any stated margin, and it's otherwise too close to tell if one is within that margin. Signs are counted likewise. A percentage is null where the mean size is within the margin. Agreement between methods doesn't show that they're right.", "quantities": [{"quantity": "the rock salt phase's energy over the wurtzite phase's, in meV per formula unit", "methods_and_checks": ["DFT, from structures that the learned potential PET-MAD proposed. Each semilocal functional has its own relaxations, and any other method is a single point on those of r²SCAN+rVV10. Rock salt's cations are always quasi-random. The nearest checks against measurements follow, for r²SCAN+rVV10. The dopant's share past which rock salt is lower than wurtzite, against where it first appears in films: 33% off on 4 values (mark 25%). This missed our marks. It's 49% against 35 to 40% in AlScN, 37% against 58% in ZnMgO, and 19% against 30% in AlCrN."], "members": [{"member": "Ti", "r²SCAN+rVV10": 773.5, "r²SCAN": 828.8, "PBEsol": 743.0, "LDA": 756.4, "HSE06": 838.0}, {"member": "Zr", "r²SCAN+rVV10": 758.1, "r²SCAN": 813.2, "PBEsol": 725.7, "LDA": 739.5, "HSE06": 819.8}, {"member": "Hf", "r²SCAN+rVV10": 758.6, "r²SCAN": 814.2, "PBEsol": 728.1, "LDA": 742.7, "HSE06": 820.3}, {"member": "Si", "r²SCAN+rVV10": 842.1, "r²SCAN": 896.2, "PBEsol": 802.2, "LDA": 819.0, "HSE06": 900.8}, {"member": "Ge", "r²SCAN+rVV10": 835.0, "r²SCAN": 890.0, "PBEsol": 800.7, "LDA": 817.6, "HSE06": 898.9}, {"member": "Sn", "r²SCAN+rVV10": 808.0, "r²SCAN": 863.3, "PBEsol": 779.4, "LDA": 796.1, "HSE06": 873.5}], "agreement": {"margin": 2.0, "all methods": {"on_each_member's_sign": {"agree": 6, "disagree": 0}, "on_each_pair's_order": {"agree": 13, "disagree": 0, "too_close_to_tell": 2}}, "r²SCAN against r²SCAN+rVV10": {"on_each_member's_sign": {"agree": 6, "disagree": 0}, "on_each_pair's_order": {"agree": 14, "disagree": 0, "too_close_to_tell": 1}, "mean_difference": 55.1, "mean_absolute_difference_as_percent_of_the_mean_size": 6.9, "mean_absolute_difference_in_changes_between_members_as_percent_of_their_mean_size": 1.3}, "PBEsol against r²SCAN+rVV10": {"on_each_member's_sign": {"agree": 6, "disagree": 0}, "on_each_pair's_order": {"agree": 13, "disagree": 0, "too_close_to_tell": 2}, "mean_difference": -32.7, "mean_absolute_difference_as_percent_of_the_mean_size": 4.1, "mean_absolute_difference_in_changes_between_members_as_percent_of_their_mean_size": 10.2}, "LDA against r²SCAN+rVV10": {"on_each_member's_sign": {"agree": 6, "disagree": 0}, "on_each_pair's_order": {"agree": 13, "disagree": 0, "too_close_to_tell": 2}, "mean_difference": -17.3, "mean_absolute_difference_as_percent_of_the_mean_size": 2.2, "mean_absolute_difference_in_changes_between_members_as_percent_of_their_mean_size": 9.4}, "HSE06 against r²SCAN+rVV10": {"on_each_member's_sign": {"agree": 6, "disagree": 0}, "on_each_pair's_order": {"agree": 13, "disagree": 0, "too_close_to_tell": 2}, "mean_difference": 62.7, "mean_absolute_difference_as_percent_of_the_mean_size": 7.9, "mean_absolute_difference_in_changes_between_members_as_percent_of_their_mean_size": 6.5}}}, {"quantity": "the wurtzite phase's gap, in eV", "methods_and_checks": ["DFT, from structures that the learned potential PET-MAD proposed. Each semilocal functional has its own relaxations, and any other method is a single point on those of r²SCAN+rVV10. The gap counts a defect's level. The nearest checks against measurements follow. The HSE06 gap, against AlScN, AlBN, AlYN and ZnMgO films: 12% off on 13 values (mark 10%); the changes are 39% off; 7 of 8 go the right way. This missed our marks."], "members": [{"member": "Ti", "r²SCAN+rVV10": 2.48, "r²SCAN": 2.48, "PBEsol": 2.0, "LDA": 2.23, "HSE06": 3.36}, {"member": "Zr", "r²SCAN+rVV10": 2.39, "r²SCAN": 2.38, "PBEsol": 1.91, "LDA": 2.13, "HSE06": 3.26}, {"member": "Hf", "r²SCAN+rVV10": 2.38, "r²SCAN": 2.38, "PBEsol": 1.9, "LDA": 2.13, "HSE06": 3.25}, {"member": "Si", "r²SCAN+rVV10": 2.4, "r²SCAN": 2.4, "PBEsol": 1.91, "LDA": 2.15, "HSE06": 3.3}, {"member": "Ge", "r²SCAN+rVV10": 2.28, "r²SCAN": 2.28, "PBEsol": 1.8, "LDA": 2.03, "HSE06": 3.18}, {"member": "Sn", "r²SCAN+rVV10": 2.11, "r²SCAN": 2.1, "PBEsol": 1.64, "LDA": 1.85, "HSE06": 2.98}], "agreement": {"margin": 0.03, "all methods": {"on_each_member's_sign": {"agree": 6, "disagree": 0}, "on_each_pair's_order": {"agree": 12, "disagree": 0, "too_close_to_tell": 3}}, "r²SCAN against r²SCAN+rVV10": {"on_each_member's_sign": {"agree": 6, "disagree": 0}, "on_each_pair's_order": {"agree": 12, "disagree": 0, "too_close_to_tell": 3}, "mean_difference": -0.00333, "mean_absolute_difference_as_percent_of_the_mean_size": 0.1, "mean_absolute_difference_in_changes_between_members_as_percent_of_their_mean_size": 3.6}, "PBEsol against r²SCAN+rVV10": {"on_each_member's_sign": {"agree": 6, "disagree": 0}, "on_each_pair's_order": {"agree": 12, "disagree": 0, "too_close_to_tell": 3}, "mean_difference": -0.48, "mean_absolute_difference_as_percent_of_the_mean_size": 20.5, "mean_absolute_difference_in_changes_between_members_as_percent_of_their_mean_size": 4.5}, "LDA against r²SCAN+rVV10": {"on_each_member's_sign": {"agree": 6, "disagree": 0}, "on_each_pair's_order": {"agree": 12, "disagree": 0, "too_close_to_tell": 3}, "mean_difference": -0.253, "mean_absolute_difference_as_percent_of_the_mean_size": 10.8, "mean_absolute_difference_in_changes_between_members_as_percent_of_their_mean_size": 3.6}, "HSE06 against r²SCAN+rVV10": {"on_each_member's_sign": {"agree": 6, "disagree": 0}, "on_each_pair's_order": {"agree": 12, "disagree": 0, "too_close_to_tell": 3}, "mean_difference": 0.882, "mean_absolute_difference_as_percent_of_the_mean_size": 37.7, "mean_absolute_difference_in_changes_between_members_as_percent_of_their_mean_size": 11.3}}}, {"quantity": "the barrier to uniform reversal by the layered hexagonal structure, in meV per formula unit", "methods_and_checks": ["DFT, from structures that the learned potential PET-MAD proposed. Each semilocal functional has its own relaxations, and any other method is a single point on those of r²SCAN+rVV10. A barrier is its top over the starting state, so it leaves out the larger climb from any lower structure on the way. Barriers have no measured values. The nearest checks against measurements follow, for r²SCAN+rVV10. The steepest slope of a uniform reversal's energy against its polarisation, in stress-free cells, against alloy films' coercive fields: 4.0 times as large on 9 values (mark 50%). This missed our marks. In clamped AlScN it's 6 times. Films switch by nuclei and moving walls. That slope's relative changes, against those of coercive fields: the changes are 39% off; 12 of 14 go the right way. This met our marks."], "members": [{"member": "Ti", "r²SCAN+rVV10": 424.1, "r²SCAN": 431.0, "PBEsol": 402.9, "LDA": 417.4, "HSE06": 427.1}, {"member": "Zr", "r²SCAN+rVV10": 414.7, "r²SCAN": 421.2, "PBEsol": 393.5, "LDA": 408.3, "HSE06": 415.7}, {"member": "Hf", "r²SCAN+rVV10": 416.8, "r²SCAN": 423.5, "PBEsol": 396.4, "LDA": 411.3, "HSE06": 418.0}, {"member": "Si", "r²SCAN+rVV10": 475.2, "r²SCAN": 481.7, "PBEsol": 450.0, "LDA": 466.7, "HSE06": 476.5}, {"member": "Ge", "r²SCAN+rVV10": 469.0, "r²SCAN": 475.3, "PBEsol": 446.3, "LDA": 463.2, "HSE06": 470.7}, {"member": "Sn", "r²SCAN+rVV10": 450.3, "r²SCAN": 456.3, "PBEsol": 430.4, "LDA": 447.0, "HSE06": 452.1}], "agreement": {"margin": 2.0, "all methods": {"on_each_member's_sign": {"agree": 6, "disagree": 0}, "on_each_pair's_order": {"agree": 15, "disagree": 0}}, "r²SCAN against r²SCAN+rVV10": {"on_each_member's_sign": {"agree": 6, "disagree": 0}, "on_each_pair's_order": {"agree": 15, "disagree": 0}, "mean_difference": 6.48, "mean_absolute_difference_as_percent_of_the_mean_size": 1.5, "mean_absolute_difference_in_changes_between_members_as_percent_of_their_mean_size": 1.2}, "PBEsol against r²SCAN+rVV10": {"on_each_member's_sign": {"agree": 6, "disagree": 0}, "on_each_pair's_order": {"agree": 15, "disagree": 0}, "mean_difference": -21.8, "mean_absolute_difference_as_percent_of_the_mean_size": 4.9, "mean_absolute_difference_in_changes_between_members_as_percent_of_their_mean_size": 6.9}, "LDA against r²SCAN+rVV10": {"on_each_member's_sign": {"agree": 6, "disagree": 0}, "on_each_pair's_order": {"agree": 15, "disagree": 0}, "mean_difference": -6.03, "mean_absolute_difference_as_percent_of_the_mean_size": 1.4, "mean_absolute_difference_in_changes_between_members_as_percent_of_their_mean_size": 6.2}, "HSE06 against r²SCAN+rVV10": {"on_each_member's_sign": {"agree": 6, "disagree": 0}, "on_each_pair's_order": {"agree": 15, "disagree": 0}, "mean_difference": 1.67, "mean_absolute_difference_as_percent_of_the_mean_size": 0.4, "mean_absolute_difference_in_changes_between_members_as_percent_of_their_mean_size": 2.5}}}, {"quantity": "the barrier on the lowest free path found, in meV per formula unit", "methods_and_checks": ["DFT, from structures that the learned potential PET-MAD proposed. Each semilocal functional has its own relaxations, and any other method is a single point on those of r²SCAN+rVV10. A barrier is its top over the starting state, so it leaves out the larger climb from any lower structure on the way. On a free path the rows of atoms needn't reverse in step, so its barrier depends on the cell's size. The main method is r²SCAN+rVV10. The other methods have only the saddle that is highest in the main one. Barriers have no measured values. The nearest checks against measurements follow, for r²SCAN+rVV10. The steepest slope of a uniform reversal's energy against its polarisation, in stress-free cells, against alloy films' coercive fields: 4.0 times as large on 9 values (mark 50%). This missed our marks. In clamped AlScN it's 6 times. Films switch by nuclei and moving walls. That slope's relative changes, against those of coercive fields: the changes are 39% off; 12 of 14 go the right way. This met our marks."], "members": [{"member": "Ti", "r²SCAN+rVV10": 112.6, "r²SCAN": 106.8, "PBEsol": 105.4, "LDA": 112.5, "HSE06": 103.4}, {"member": "Zr", "r²SCAN+rVV10": 114.1, "r²SCAN": 107.9, "PBEsol": 107.0, "LDA": 114.4, "HSE06": 104.4}, {"member": "Hf", "r²SCAN+rVV10": 114.4, "r²SCAN": 108.2, "PBEsol": 107.2, "LDA": 114.6, "HSE06": 104.7}, {"member": "Si", "r²SCAN+rVV10": 119.2, "r²SCAN": 113.2, "PBEsol": 112.0, "LDA": 119.7, "HSE06": 109.9}, {"member": "Ge", "r²SCAN+rVV10": 116.5, "r²SCAN": 110.3, "PBEsol": 108.2, "LDA": 115.8, "HSE06": 106.9}, {"member": "Sn", "r²SCAN+rVV10": 113.6, "r²SCAN": 107.6, "PBEsol": 106.6, "LDA": 114.1, "HSE06": 104.3}], "agreement": {"margin": 2.0, "all methods": {"on_each_member's_sign": {"agree": 6, "disagree": 0}, "on_each_pair's_order": {"agree": 6, "disagree": 0, "too_close_to_tell": 9}}, "r²SCAN against r²SCAN+rVV10": {"on_each_member's_sign": {"agree": 6, "disagree": 0}, "on_each_pair's_order": {"agree": 9, "disagree": 0, "too_close_to_tell": 6}, "mean_difference": -6.07, "mean_absolute_difference_as_percent_of_the_mean_size": 5.3, "mean_absolute_difference_in_changes_between_members_as_percent_of_their_mean_size": 6.7}, "PBEsol against r²SCAN+rVV10": {"on_each_member's_sign": {"agree": 6, "disagree": 0}, "on_each_pair's_order": {"agree": 6, "disagree": 0, "too_close_to_tell": 9}, "mean_difference": -7.33, "mean_absolute_difference_as_percent_of_the_mean_size": 6.4, "mean_absolute_difference_in_changes_between_members_as_percent_of_their_mean_size": 16.2}, "LDA against r²SCAN+rVV10": {"on_each_member's_sign": {"agree": 6, "disagree": 0}, "on_each_pair's_order": {"agree": 6, "disagree": 0, "too_close_to_tell": 9}, "mean_difference": 0.117, "mean_absolute_difference_as_percent_of_the_mean_size": 0.3, "mean_absolute_difference_in_changes_between_members_as_percent_of_their_mean_size": 18.8}, "HSE06 against r²SCAN+rVV10": {"on_each_member's_sign": {"agree": 6, "disagree": 0}, "on_each_pair's_order": {"agree": 9, "disagree": 0, "too_close_to_tell": 6}, "mean_difference": -9.47, "mean_absolute_difference_as_percent_of_the_mean_size": 8.2, "mean_absolute_difference_in_changes_between_members_as_percent_of_their_mean_size": 9.5}}}, {"quantity": "the polarisation that reverses by the layered hexagonal structure, in μC/cm²", "methods_and_checks": ["DFT, from structures that the learned potential PET-MAD proposed. Each semilocal functional has its own relaxations, and any other method is a single point on those of r²SCAN+rVV10. The nearest checks against measurements follow, for r²SCAN+rVV10. The polarisation, against the remanent one of AlScN, AlBN, AlYN, AlGdN, GaScN and ZnMgO films: 7% off on 15 values (mark 10%); the changes are 37% off; 6 of 6 go the right way. This met our marks."], "members": [{"member": "Ti", "r²SCAN+rVV10": 132.7, "r²SCAN": 132.1, "PBEsol": 132.4, "LDA": 135.1}, {"member": "Zr", "r²SCAN+rVV10": 130.8, "r²SCAN": 130.2, "PBEsol": 130.5, "LDA": 133.1}, {"member": "Hf", "r²SCAN+rVV10": 131.2, "r²SCAN": 130.6, "PBEsol": 130.8, "LDA": 133.5}, {"member": "Si", "r²SCAN+rVV10": 134.5, "r²SCAN": 133.9, "PBEsol": 134.1, "LDA": 136.9}, {"member": "Ge", "r²SCAN+rVV10": 133.7, "r²SCAN": 133.1, "PBEsol": 133.3, "LDA": 136.1}, {"member": "Sn", "r²SCAN+rVV10": 132.1, "r²SCAN": 131.5, "PBEsol": 131.7, "LDA": 134.5}], "agreement": {"margin": 0.3, "all methods": {"on_each_member's_sign": {"agree": 6, "disagree": 0}, "on_each_pair's_order": {"agree": 14, "disagree": 0, "too_close_to_tell": 1}}, "r²SCAN against r²SCAN+rVV10": {"on_each_member's_sign": {"agree": 6, "disagree": 0}, "on_each_pair's_order": {"agree": 15, "disagree": 0}, "mean_difference": -0.6, "mean_absolute_difference_as_percent_of_the_mean_size": 0.5, "mean_absolute_difference_in_changes_between_members_as_percent_of_their_mean_size": 0.0}, "PBEsol against r²SCAN+rVV10": {"on_each_member's_sign": {"agree": 6, "disagree": 0}, "on_each_pair's_order": {"agree": 14, "disagree": 0, "too_close_to_tell": 1}, "mean_difference": -0.367, "mean_absolute_difference_as_percent_of_the_mean_size": 0.3, "mean_absolute_difference_in_changes_between_members_as_percent_of_their_mean_size": 3.0}, "LDA against r²SCAN+rVV10": {"on_each_member's_sign": {"agree": 6, "disagree": 0}, "on_each_pair's_order": {"agree": 15, "disagree": 0}, "mean_difference": 2.37, "mean_absolute_difference_as_percent_of_the_mean_size": 1.8, "mean_absolute_difference_in_changes_between_members_as_percent_of_their_mean_size": 3.0}}}]}